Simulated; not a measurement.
{"formula": "Cr3PdN", "space_group": "P-4m2", "property": "core-level shift in X-ray photoemission", "of": {"line": "Cr 2p", "reference": "chromium, in space group 229"}, "method": {"name": "r²SCAN without spin–orbit coupling, with a core electron lifted to the Fermi level on one atom in a supercell of 40 atoms, and the valence electrons relaxed (ΔSCF). Our own script subtracts the reference crystal's result", "program": "VASP 6.6.1", "known_error": "Our only tests on magnets were ten lines of Fe, Co, Ni, NiO, Co₃Sn₂S₂, CuBi₂O₄ and VN (to which r²SCAN gives moments), of which divalent Cu's lay 1.5 eV below the measured one, and the others from 0.7 below to 0.4 above, while in ionic oxides without moments most lines were about 1 eV too high."}, "notes": ["The sites of Cr are numbered as the structure lists them, and a value without a site is the mean over its atoms.", "A positive shift is a higher binding energy than the reference's. The initial-state part is from the level's depth in the ground state, and the screening part is positive where the hole is screened less well than in the reference. Satellites, vibrations and surfaces are left out.", "The level's depth is from the crystal's own cell, and the screening part from two runs of the supercell with the same settings, with the hole and without. There the hole's atom is a species of its own, and the others may have softer PAW files.", "The reference was calculated at its measured structure.", "The remaining notes are on the crystal's structure and ground state.", "A non-collinear magnetic order, of which none was calculated, may be lower.", "r²SCAN can give a metal moments that are too large, or that the real one lacks, and can choose the wrong order.", "r²SCAN's large moments on Cr made several metals' volumes over 5% too large in our tests.", "r²SCAN puts the magnetic metals Cr, Fe and Co too low in energy beside many of their compounds, so this crystal's energy above the hull may be too high."], "values": {"binding_energy_from_the_fermi_level_eV": 573.25, "binding_energy_shift_eV": -1.01, "initial_state_part_eV": -1.24, "screening_part_eV": 0.23, "binding_energy_from_the_fermi_level_by_site_eV": {"Cr1": 573.3, "Cr2": 573.23}, "binding_energy_shift_by_site_eV": {"Cr1": -0.96, "Cr2": -1.03}, "initial_state_part_by_site_eV": {"Cr1": -1.26, "Cr2": -1.23}, "screening_part_by_site_eV": {"Cr1": 0.3, "Cr2": 0.2}, "counted_from": "the Fermi level", "reference_counted_from": "the Fermi level"}, "structure": {"cell": {"a": 3.943, "c": 4.037}, "sites": [["Cr", "1a", 0, 0, 0], ["Cr", "2g", 0, 0.5, 0.4733], ["Pd", "1b", 0.5, 0.5, 0], ["N", "1d", 0, 0, 0.5]], "relaxed_in": "r²SCAN", "starting_structure": "a calculated one from the Materials Project"}, "ground_state": {"method": "r²SCAN", "program": "our DFT code", "energy_above_hull_meV_per_atom": 24, "magnetic_order": "antiferromagnetic"}, "notes_on_the_results": {"notes": ["The spins were started in the crystal's antiferromagnetic order. The reference, chromium, is calculated with no moments allowed, so any shift includes what the moments themselves do. The calculated moment on Cr, if it is real, would split the line into a multiplet. That is left out, since the level is averaged over both spins, so a spectrum's tallest peak may lie elsewhere. The hole changes its atom's valence moment from 2.6 to 3.3 μB at Cr1 and from 2.5 to 3.2 μB at Cr2. A real line then has satellites, and this is the energy of its best screened part.", "The remaining notes are on the crystal's structure and ground state.", "The crystal's relaxation began in space group Pm-3m with 5 atoms in the primitive cell, and didn't keep that symmetry."]}, "run_times": {"this_property": ["VASP, r²SCAN ground state with its core levels, 2 runs: 15 s (1 atom, 26×26×26 k-mesh) and 6.7 min (10 atoms, 726 k-points, spin-polarised) on 16 vCPUs.", "VASP, r²SCAN ΔSCF core-level binding energy from a ground state and a core-hole run, 3 runs: from 8.5 min (32 atoms, 4×4×4 k-mesh) to 31 min (40 atoms, 48 k-points, spin-polarised) on 16 vCPUs, summing to 59 min.", "Together these used 18 vCPU-hours.", "Its runs, timed or not, include those on its reference."]}}